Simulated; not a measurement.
{"material": "BiAl₀.₂₅Lu₀.₇₅O₃/PbHfO₃ on BaSnO₃(001)", "family": "junctions of perovskite oxides", "design": {"substrate": "BaSnO3", "face": "001", "first": "BiAl0.25Lu0.75O3", "second": "PbHfO3"}, "junction": "BiAl₀.₂₅Lu₀.₇₅O₃/PbHfO₃ on BaSnO₃(001)", "structure": "perovskite", "substrate": "BaSnO₃", "face": "(001)", "method": {"program": "dft", "version": "0.2.0 for most permittivities and relaxations of superlattices", "settings": "PAW at 520 eV. Each layer is relaxed in r²SCAN as a strained bulk crystal. Its band edges are those of a dielectric-dependent hybrid, which is PBE0 with its share of exact exchange set once to the inverse of the layer's electronic permittivity in r²SCAN. r²SCAN adds the shifts from a finer k-mesh and from spin–orbit coupling. The potentials at the atoms of an r²SCAN superlattice line up the two layers, whose middles are held while the interfaces relax, and the barriers are the mean of its two interfaces'."}, "check_against_measurements": {"summary": "The barrier for holes was compared with five measured junctions (Schafranek et al., 2011; Treske et al., 2015; Baniecki et al., 2017; Kim et al., 2019; Hoffmann et al., 2026), which are too few for a verdict. Two of the five are photoemission values that their authors think 0.3 and 0.4 eV too small, and two more junctions were left out since laboratories disagree. Its mean error was 0.58 eV in a value, more than the measured values' mean size of 0.34 eV, and 0.43 eV in a change between two junctions, which beats predicting no change (0.73 eV) only through one of the five. Two barriers calculated as 1.1 eV were measured as 0.16 and 0.30 eV, and one calculated as −0.54 eV as 0.15 eV. HSE06, which hadn't been chosen beforehand, did better on the same five, with 0.37 eV in a value and 0.16 eV in a change. The barrier for electrons did worse than predicting no change, with a mean error of 1.2 eV on six junctions, whose values were derived from valence offsets and gaps, or from tunnelling fits that their authors call underestimates (Kim et al., 2017 and 2019; Cho et al., 2021). Alloys and the gaps are unchecked.", "properties": {"barrier for holes": {"bar": "missed, with too few cases, an error in a change of 0.43 eV, against a bar of 0.35 and 0.73 for predicting no change, and an error in a value of 0.58 eV, against a bar of 0.17", "least_change_taken_as_resolved": "0.75 eV"}}, "failed": {"barrier for electrons": "an error in a change of 0.83 eV, against a bar of 0.13 and 0.27 for predicting no change"}}, "warnings": "An alloy is one small ordered cell, the interfaces are undoped, and the atoms don't vibrate. Whether a layer could be grown, or would relax its strain, separate or take another structure, is untested. Each bulk layer keeps a centre of inversion, so a ferroelectric is calculated unpolarised. The superlattice's free planes can polarise. In five junctions with a titanate, barring their moves in the plane changed the r²SCAN line-up by up to 0.05 eV. Relaxed in the DFT code's r²SCAN, eleven alloys' lattice constants lay from 0.1% below to 0.8% above the interpolated ones, so an alloy's strains can be out by that much. Two B cations in equal amounts are in rock-salt order, whose gap may be far from a random alloy's. The layers share an AO plane at one interface and a BO₂ plane at the other, and the barriers are the mean of the two. Those planes leave no charge even where the cations' valences differ, so any electron gas is left out.", "definitions": "The barrier for electrons is the second layer's conduction edge less the first's, and that for holes is the first's valence edge less the second's. Of the four methods, the last is the result, and the only one that the check against measurements speaks of. The substrate only sets the lattice in the plane. Strain is positive under tension, against a lattice that in an alloy is interpolated linearly between calculated ones.", "barriers_from_the_first_layer_into_the_second_eV": {"r²SCAN": {"electrons": -0.116, "holes": -0.148}, "HSE06": {"electrons": -0.125, "holes": -0.217}, "dielectric-dependent hybrid": {"electrons": -0.144, "holes": -0.223}, "that hybrid with spin–orbit coupling": {"electrons": 0.094, "holes": -0.224}}, "calculated_alignment": "between straddling and staggered, as one barrier is under 0.1 eV", "layers": [{"material": "BiAl₀.₂₅Lu₀.₇₅O₃", "is_an_ordered_model_of_an_alloy": true, "strains_along_the_cell_vectors_in_the_plane_percent": [1.6, 1.6], "principal_strains_in_the_plane_percent": [1.6, 1.6], "strain_along_the_growth_percent": -1.15, "mean_bonds_A": {"Al–O": 2.009, "Lu–O": 2.228}, "mean_B_O_B_angles_degrees": {"in the plane": 141.8, "across the plane": 139.0}, "electronic_permittivity_r2scan": 5.68, "share_of_exact_exchange": 0.176, "orbitals_of_the_edges_r2scan": {"valence": {"O 2p": 0.776, "Lu 5d": 0.011, "Lu 4f": 0.022, "Bi 6s": 0.166, "Bi 6p": 0.016}, "conduction": {"O 2s": 0.083, "O 2p": 0.195, "Al 3p": 0.018, "Lu 5d": 0.068, "Bi 6s": 0.007, "Bi 6p": 0.621}}, "gap_eV": {"r²SCAN": 3.213, "HSE06": 3.86, "dielectric-dependent hybrid": 4.041, "that hybrid with spin–orbit coupling": 3.457}, "structure_before_relaxing_A": {"symbols": ["O", "O", "O", "O", "O", "O", "O", "O", "O", "O", "O", "O", "Al", "Lu", "Lu", "Lu", "Bi", "Bi", "Bi", "Bi"], "cell": [[5.842, 0.0, 0.0], [0.0, 5.842, 0.0], [0.0, 0.0, 8.054918]], "positions": [[1.31445, 1.60655, -0.201366], [4.23545, 1.31445, 0.201366], [1.60655, 4.52755, -0.201366], [4.52755, 4.23545, 0.201366], [0.29211, 0.0, 2.01373], [2.62889, 2.921, 2.01373], [1.31445, 1.60655, 4.228825], [4.23545, 1.31445, 3.826093], [1.60655, 4.52755, 4.228825], [4.52755, 4.23545, 3.826093], [-0.29211, 0.0, 6.041189], [3.21311, 2.921, 6.041189], [0.0, 0.0, 0.0], [2.921, 2.921, 0.0], [0.0, 0.0, 4.027459], [2.921, 2.921, 4.027459], [2.921, 0.0, 2.01373], [0.0, 2.921, 2.01373], [2.921, 0.0, 6.041189], [0.0, 2.921, 6.041189]]}, "structure_after_relaxing_A": {"symbols": ["O", "O", "O", "O", "O", "O", "O", "O", "O", "O", "O", "O", "Al", "Lu", "Lu", "Lu", "Bi", "Bi", "Bi", "Bi"], "cell": [[5.842, 0.0, 0.0], [0.0, 5.842, 0.0], [-0.072221, -0.039093, 8.038198]], "positions": [[0.907495, 1.657112, 7.637462], [4.125292, 1.063576, 0.46094], [1.644487, 4.739332, 7.577258], [4.862284, 4.145795, 0.400736], [0.648732, 0.177315, 1.836099], [2.122368, 3.118778, 1.990164], [1.009534, 1.829416, 4.540138], [3.899415, 1.01726, 3.526585], [1.870364, 4.785647, 4.511614], [4.760245, 3.973492, 3.49806], [5.121047, -0.216408, 6.202099], [3.647411, 2.68413, 6.048034], [-0.0, -0.0, 0.0], [2.921, 2.921, -0.0], [-0.03611, -0.019546, 4.019099], [2.88489, 2.901454, 4.019099], [2.937589, -0.188689, 1.943575], [-0.057727, 2.706872, 1.912807], [2.832191, 0.149596, 6.094623], [-0.014494, 3.096035, 6.125391]]}}, {"material": "PbHfO₃", "is_an_ordered_model_of_an_alloy": false, "strains_along_the_cell_vectors_in_the_plane_percent": [0.48, 0.48], "principal_strains_in_the_plane_percent": [0.48, 0.48], "strain_along_the_growth_percent": -0.53, "mean_bonds_A": {"Hf–O": 2.092}, "mean_B_O_B_angles_degrees": {"in the plane": 160.2, "across the plane": 158.4}, "electronic_permittivity_r2scan": 5.76, "share_of_exact_exchange": 0.174, "orbitals_of_the_edges_r2scan": {"valence": {"O 2p": 0.767, "Pb 6s": 0.223, "Pb 6p": 0.006}, "conduction": {"O 2s": 0.148, "O 2p": 0.058, "Hf 5s": 0.01, "Hf 6s": 0.006, "Hf 5d": 0.059, "Pb 6p": 0.719}}, "gap_eV": {"r²SCAN": 2.95, "HSE06": 3.518, "dielectric-dependent hybrid": 3.674, "that hybrid with spin–orbit coupling": 3.327}, "structure_before_relaxing_A": {"symbols": ["O", "O", "O", "O", "O", "O", "O", "O", "O", "O", "O", "O", "Hf", "Hf", "Hf", "Hf", "Pb", "Pb", "Pb", "Pb"], "cell": [[5.842, 0.0, 0.0], [0.0, 5.842, 0.0], [0.0, 0.0, 8.198333]], "positions": [[1.31445, 1.60655, -0.204964], [4.23545, 1.31445, 0.204964], [1.60655, 4.52755, -0.204964], [4.52755, 4.23545, 0.204964], [0.292092, 0.0, 2.049583], [2.628908, 2.921, 2.049583], [1.31445, 1.60655, 4.304131], [4.23545, 1.31445, 3.894202], [1.60655, 4.52755, 4.304131], [4.52755, 4.23545, 3.894202], [-0.292092, 0.0, 6.14875], [3.213092, 2.921, 6.14875], [0.0, 0.0, 0.0], [2.921, 2.921, 0.0], [0.0, 0.0, 4.099167], [2.921, 2.921, 4.099167], [2.921, 0.0, 2.049583], [0.0, 2.921, 2.049583], [2.921, 0.0, 6.14875], [0.0, 2.921, 6.14875]]}, "structure_after_relaxing_A": {"symbols": ["O", "O", "O", "O", "O", "O", "O", "O", "O", "O", "O", "O", "Hf", "Hf", "Hf", "Hf", "Pb", "Pb", "Pb", "Pb"], "cell": [[5.842, 0.0, 0.0], [0.0, 5.842, 0.0], [0.0, 0.0, 8.178487]], "positions": [[1.322886, 1.596728, 7.874412], [4.243886, 1.324272, 0.304075], [1.598114, 4.517728, 7.874412], [4.519114, 4.245272, 0.304075], [0.390171, 0.023683, 2.044622], [2.530829, 2.944683, 2.044622], [1.322886, 1.596728, 4.393319], [4.243886, 1.324272, 3.785168], [1.598114, 4.517728, 4.393319], [4.519114, 4.245272, 3.785168], [5.451829, -0.023683, 6.133865], [3.311171, 2.897317, 6.133865], [-0.0, 0.0, 0.0], [2.921, 2.921, 0.0], [0.0, 0.0, 4.089244], [2.921, 2.921, 4.089244], [2.981366, -0.038155, 2.044622], [-0.060366, 2.882845, 2.044622], [2.860634, 0.038155, 6.133865], [0.060366, 2.959155, 6.133865]]}}], "superlattice": {"thicknesses_A": {"BiAl₀.₂₅Lu₀.₇₅O₃": 22.1, "PbHfO₃": 26.6}, "atoms_held": [1, 3, 6, 8, 11, 14, 17, 20, 23, 26, 29, 31, 34, 36, 39, 42, 45, 48, 51, 53, 56, 59, 63, 66, 70, 73, 76, 79, 82, 85, 89, 92, 95, 98, 102, 105, 108, 111, 115, 118], "structure_before_relaxing_A": {"symbols": ["O", "O", "O", "O", "O", "O", "O", "O", "O", "O", "O", "O", "O", "O", "O", "O", "O", "O", "O", "O", "O", "O", "O", "O", "O", "O", "O", "O", "O", "O", "O", "O", "O", "Al", "Al", "Al", "Lu", "Lu", "Lu", "Lu", "Lu", "Lu", "Lu", "Lu", "Bi", "Bi", "Bi", "Bi", "Bi", "Bi", "Bi", "Bi", "Bi", "Bi", "Bi", "O", "O", "O", "O", "O", "O", "O", "O", "O", "O", "O", "O", "O", "O", "O", "O", "O", "O", "O", "O", "O", "O", "O", "O", "O", "O", "O", "O", "O", "O", "O", "O", "O", "O", "O", "O", "O", "O", "O", "Hf", "Hf", "Hf", "Hf", "Hf", "Hf", "Hf", "Hf", "Hf", "Hf", "Hf", "Hf", "Hf", "Pb", "Pb", "Pb", "Pb", "Pb", "Pb", "Pb", "Pb", "Pb", "Pb", "Pb", "Pb", "Pb"], "cell": [[5.842, 0.0, 0.0], [0.0, 5.842, 0.0], [-0.198608, -0.107506, 48.685127]], "positions": [[0.781108, 1.588699, 48.284391], [0.907495, 1.657112, 7.637462], [0.835274, 1.618019, 15.67566], [4.053071, 1.024483, 8.499138], [3.98085, 0.98539, 16.537336], [1.5181, 4.670919, 48.224187], [1.644487, 4.739332, 7.577258], [1.572266, 4.700239, 15.615456], [4.790063, 4.106702, 8.438934], [4.717842, 4.067609, 16.477132], [0.648732, 0.177315, 1.836099], [0.576511, 0.138222, 9.874297], [0.50429, 0.099129, 17.912495], [2.122368, 3.118778, 1.990164], [2.050147, 3.079685, 10.028362], [1.977926, 3.040592, 18.06656], [1.009534, 1.829416, 4.540138], [0.937313, 1.790323, 12.578336], [0.865092, 1.75123, 20.616534], [3.899415, 1.01726, 3.526585], [3.827194, 0.978167, 11.564783], [3.754973, 0.939074, 19.602981], [1.870364, 4.785647, 4.511614], [1.798143, 4.746554, 12.549812], [1.725922, 4.707461, 20.58801], [4.760245, 3.973492, 3.49806], [4.688024, 3.934399, 11.536258], [4.615803, 3.895306, 19.574456], [5.121047, 5.625592, 6.202099], [5.048826, 5.586499, 14.240297], [3.647411, 2.68413, 6.048034], [3.57519, 2.645037, 14.086232], [3.502969, 2.605944, 22.12443], [-0.0, -0.0, -0.0], [5.769779, 5.802907, 8.038198], [5.697558, 5.763814, 16.076396], [2.848779, 2.881907, 8.038198], [2.776558, 2.842814, 16.076396], [5.80589, 5.822454, 4.019099], [5.733669, 5.783361, 12.057297], [5.661448, 5.744268, 20.095495], [2.88489, 2.901454, 4.019099], [2.812669, 2.862361, 12.057297], [2.740448, 2.823268, 20.095495], [2.937589, 5.653311, 1.943575], [2.865368, 5.614218, 9.981773], [2.793147, 5.575125, 18.019971], [5.784273, 2.706872, 1.912807], [5.712052, 2.667779, 9.951005], [5.639831, 2.628686, 17.989203], [2.832191, 0.149596, 6.094623], [2.75997, 0.110503, 14.132821], [-0.014494, 3.096035, 6.125391], [5.755285, 3.056942, 14.163589], [5.683064, 3.017849, 22.201787], [1.124278, 1.489222, 23.845591], [1.124278, 1.489222, 32.024078], [1.124278, 1.489222, 40.202565], [4.045278, 1.216766, 24.453741], [4.045278, 1.216766, 32.632228], [4.045278, 1.216766, 40.810715], [4.243886, 1.324272, 0.304075], [1.399506, 4.410222, 23.845591], [1.399506, 4.410222, 32.024078], [1.399506, 4.410222, 40.202565], [4.320506, 4.137766, 24.453741], [4.320506, 4.137766, 32.632228], [4.320506, 4.137766, 40.810715], [4.519114, 4.245272, 0.304075], [0.191563, 5.758177, 26.194288], [0.191563, 5.758177, 34.372775], [0.191563, -0.083823, 42.551262], [2.332221, 2.837177, 26.194288], [2.332221, 2.837177, 34.372775], [2.332221, 2.837177, 42.551262], [1.124278, 1.489222, 28.542985], [1.124278, 1.489222, 36.721472], [1.124278, 1.489222, 44.899959], [4.045278, 1.216766, 27.934834], [4.045278, 1.216766, 36.113321], [4.045278, 1.216766, 44.291808], [1.399506, 4.410222, 28.542985], [1.399506, 4.410222, 36.721472], [1.399506, 4.410222, 44.899959], [4.320506, 4.137766, 27.934834], [4.320506, 4.137766, 36.113321], [4.320506, 4.137766, 44.291808], [5.253221, 5.710811, 22.105044], [5.253221, 5.710811, 30.283531], [5.253221, 5.710811, 38.462018], [5.253221, 5.710811, 46.640505], [3.112563, 2.789811, 30.283531], [3.112563, 2.789811, 38.462018], [3.112563, 2.789811, 46.640505], [5.643392, 5.734494, 24.149666], [5.643392, 5.734494, 32.328153], [5.643392, 5.734494, 40.50664], [2.722392, 2.813494, 24.149666], [2.722392, 2.813494, 32.328153], [2.722392, 2.813494, 40.50664], [2.921, 2.921, -0.0], [5.643392, 5.734494, 28.23891], [5.643392, 5.734494, 36.417397], [5.643392, 5.734494, 44.595884], [2.722392, 2.813494, 28.23891], [2.722392, 2.813494, 36.417397], [2.722392, 2.813494, 44.595884], [2.782758, 5.696339, 26.194288], [2.782758, 5.696339, 34.372775], [2.782758, 5.696339, 42.551262], [5.583026, 2.775339, 26.194288], [5.583026, 2.775339, 34.372775], [5.583026, 2.775339, 42.551262], [2.662026, 5.772649, 22.105044], [2.662026, 5.772649, 30.283531], [2.662026, -0.069351, 38.462018], [2.662026, -0.069351, 46.640505], [5.703758, 2.851649, 30.283531], [-0.138242, 2.851649, 38.462018], [-0.138242, 2.851649, 46.640505]]}, "structure_after_relaxing_A": {"symbols": ["O", "O", "O", "O", "O", "O", "O", "O", "O", "O", "O", "O", "O", "O", "O", "O", "O", "O", "O", "O", "O", "O", "O", "O", "O", "O", "O", "O", "O", "O", "O", "O", "O", "Al", "Al", "Al", "Lu", "Lu", "Lu", "Lu", "Lu", "Lu", "Lu", "Lu", "Bi", "Bi", "Bi", "Bi", "Bi", "Bi", "Bi", "Bi", "Bi", "Bi", "Bi", "O", "O", "O", "O", "O", "O", "O", "O", "O", "O", "O", "O", "O", "O", "O", "O", "O", "O", "O", "O", "O", "O", "O", "O", "O", "O", "O", "O", "O", "O", "O", "O", "O", "O", "O", "O", "O", "O", "O", "Hf", "Hf", "Hf", "Hf", "Hf", "Hf", "Hf", "Hf", "Hf", "Hf", "Hf", "Hf", "Hf", "Pb", "Pb", "Pb", "Pb", "Pb", "Pb", "Pb", "Pb", "Pb", "Pb", "Pb", "Pb", "Pb"], "cell": [[5.842, 0.0, 0.0], [0.0, 5.842, 0.0], [-0.198608, -0.107506, 48.685127]], "positions": [[1.044807, 1.566797, 48.440306], [0.907495, 1.657112, 7.637462], [0.789259, 1.655449, 15.674977], [4.053071, 1.024483, 8.499138], [3.935415, 1.040016, 16.465612], [1.309827, 4.582133, 48.389911], [1.644487, 4.739332, 7.577258], [1.483301, 4.71912, 15.628825], [4.790063, 4.106702, 8.438934], [4.479671, 4.266825, 16.555714], [0.34588, 0.281052, 1.8104], [0.576511, 0.138222, 9.874297], [0.387708, 0.183029, 17.853445], [2.268506, 3.153058, 1.945797], [2.050147, 3.079685, 10.028362], [2.075328, 2.934186, 18.080635], [0.946812, 1.92314, 4.211775], [0.937313, 1.790323, 12.578336], [0.761988, 1.737308, 20.268313], [4.027936, 1.107273, 3.419579], [3.827194, 0.978167, 11.564783], [3.818212, 0.869312, 19.501761], [1.85468, 4.779727, 4.604949], [1.798143, 4.746554, 12.549812], [1.514085, 4.434271, 20.619677], [4.839344, 3.932657, 3.693331], [4.688024, 3.934399, 11.536258], [4.667375, 3.732788, 19.914016], [5.125743, 5.573938, 6.208538], [5.048826, 5.586499, 14.240297], [3.62755, 2.700292, 6.043615], [3.57519, 2.645037, 14.086232], [3.367647, 2.833008, 22.232129], [0.083682, -0.006821, -0.064409], [5.769779, 5.802907, 8.038198], [5.642854, 5.777931, 16.04246], [2.848779, 2.881907, 8.038198], [2.787044, 2.903294, 16.075582], [5.829759, 5.796427, 3.980803], [5.733669, 5.783361, 12.057297], [5.685365, 5.668961, 20.019525], [2.930951, 2.956565, 3.981118], [2.812669, 2.862361, 12.057297], [2.741207, 2.68571, 20.145613], [3.143008, 5.886564, 1.650533], [2.865368, 5.614218, 9.981773], [2.901786, 5.587951, 17.86413], [5.903516, 2.540235, 2.071732], [5.712052, 2.667779, 9.951005], [5.801979, 2.419834, 18.12779], [2.822703, 0.12936, 6.14648], [2.75997, 0.110503, 14.132821], [-0.070822, 3.184063, 6.027665], [5.755285, 3.056942, 14.163589], [5.62408, 3.17642, 21.923092], [1.223192, 1.399065, 23.893563], [1.124278, 1.489222, 32.024078], [1.227584, 1.414553, 40.212172], [4.146149, 1.223258, 24.548114], [4.045278, 1.216766, 32.632228], [4.223978, 1.450748, 40.794023], [4.14365, 1.497728, 0.34867], [1.443293, 4.34857, 23.861649], [1.399506, 4.410222, 32.024078], [1.268646, 4.336308, 40.2071], [4.316779, 4.158014, 24.579294], [4.320506, 4.137766, 32.632228], [4.106572, 4.378267, 40.794058], [4.406686, 4.586497, 0.310186], [0.246725, 5.566497, 26.23834], [0.191563, 5.758177, 34.372775], [0.089324, 0.092234, 42.595011], [2.385449, 2.919194, 26.241304], [2.332221, 2.837177, 34.372775], [2.365591, 2.998775, 42.558039], [1.206178, 1.415005, 28.575233], [1.124278, 1.489222, 36.721472], [1.130012, 1.528908, 44.881684], [4.128278, 1.245535, 27.990887], [4.045278, 1.216766, 36.113321], [4.173452, 1.457043, 44.398355], [1.387728, 4.346776, 28.602174], [1.399506, 4.410222, 36.721472], [1.323481, 4.454136, 44.853519], [4.302944, 4.1638, 27.95187], [4.320506, 4.137766, 36.113321], [4.112911, 4.390843, 44.361557], [5.238661, 5.415978, 22.194823], [5.275126, 5.610781, 30.296769], [5.253221, 5.710811, 38.462018], [5.332229, 5.958437, 46.771832], [3.142655, 2.870354, 30.305831], [3.112563, 2.789811, 38.462018], [2.979504, 3.057564, 46.645837], [5.683477, 5.763286, 24.231561], [5.643392, 5.734494, 32.328153], [5.626278, 5.736548, 40.511737], [2.753859, 2.727537, 24.2196], [2.722392, 2.813494, 32.328153], [2.717055, 2.819038, 40.494008], [2.781261, 3.036572, -0.051063], [5.671912, 5.750204, 28.269197], [5.643392, 5.734494, 36.417397], [5.607008, 5.727183, 44.674527], [2.743473, 2.757533, 28.276702], [2.722392, 2.813494, 36.417397], [2.676805, 2.826581, 44.594785], [2.826381, 5.527322, 26.239422], [2.782758, 5.696339, 34.372775], [2.764912, 5.497616, 42.570464], [5.580536, 2.920115, 26.234101], [5.583026, 2.775339, 34.372775], [5.565139, 2.541596, 42.588449], [2.676752, 5.606267, 22.253717], [2.665105, 5.675339, 30.287235], [2.662026, -0.069351, 38.462018], [2.646603, -0.255588, 46.618394], [5.703777, 2.922076, 30.294606], [-0.138242, 2.851649, 38.462018], [-0.221052, 2.543624, 46.667749]]}}, "run_times": ["r²SCAN relaxation of a strained layer in the DFT code, 4 runs (20 atoms): 36 to 282 s each on 16 vCPUs (AMD EPYC, Intel Xeon).", "r²SCAN bands and permittivity of a strained layer in the DFT code, 2 runs (20 atoms): 77 to 214 s each on 16 vCPUs (AMD EPYC, Intel Xeon).", "r²SCAN, HSE06, dielectric-dependent hybrid and spin–orbit levels of a strained layer in the DFT code, 2 runs (20 atoms): 172 to 396 s each on 16 vCPUs (AMD EPYC, Intel Xeon).", "r²SCAN relaxation of the superlattice (120 atoms): 1,033 s on 16 vCPUs (Intel Xeon)."]}